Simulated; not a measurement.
{"formula": "BaAg2O2", "space_group": "I4_1/amd", "property": "point defect", "of": {"defect": "Cr on Ag's site"}, "method": {"name": "r²SCAN supercell at one k-point, searched from several starting structures in PBEsol, corrected for its size, and set against HSE06's band edges", "program": "VASP 6.6.1, with our DFT code for the band edges and the permittivity, and pydefect 0.10.1 for the correction", "known_error": "Twenty-nine levels of Ti to Cu, nearly all in tetrahedral semiconductors, were 0.2 eV from measured ones on average, but both in gaps of over 3.5 eV were 0.8 too high; formation energies were 0.5 eV off for Schottky and Frenkel pairs, nearly all in halides, and a like calculation of neutral oxygen vacancies was 0.8 eV off."}, "notes": ["Charges from +5 to −1 were calculated, in a supercell of 50 atoms whose images lie 10.7 Å apart. There, at one mean-value k-point, away from Γ, VASP relaxed 38 defect structures with PBEsol, and then, with r²SCAN, the best at each charge that the defect held. A relaxation stops, often at its first step in the second functional, once it is predicted to gain under 4 meV more in the first or 8 meV in the second, and that gain is counted. One that runs out of steps may have up to 50 meV left. The size correction (after Kumagai and Oba) uses a static permittivity of 10.4 to 19.9 by axis.", "Only the nearest neighbours are listed, so longer bonds may be left out.", "The remaining notes are on the crystal's structure and ground state.", "r²SCAN puts Cu's and Ag's filled d levels too high, so such a compound's gap is typically 0.8 to 1.5 eV too narrow, and can close."], "caution": "Some of these results are doubtful; see the notes after them.", "values": {"stable_charges": null, "transition_levels": null, "formation_energy_with_fermi_level_at_valence_band_top_eV": null, "formation_energy_with_fermi_level_in_mid_gap_eV": null}, "structure": {"origin_choice": 2, "cell": {"a": 5.856, "c": 10.813}, "sites": [["Ag", "8c", 0, 0, 0], ["Ba", "4b", 0, 0.25, 0.375], ["O", "8e", 0, 0.25, 0.1363]], "relaxed_in": "r²SCAN", "starting_structure": "a calculated one from the Materials Project"}, "ground_state": {"method": "r²SCAN", "program": "our DFT code", "energy_above_hull_meV_per_atom": 17, "magnetic_order": "none"}, "notes_on_the_results": {"notes": ["The band edges are HSE06's, by our DFT code, 3.1 eV apart. Aligned by the mean electrostatic potential, HSE06's valence-band top lies 0.65 eV below r²SCAN's, and its conduction-band bottom 0.27 eV above r²SCAN's, whose gap is 2.13 eV with the supercell's settings. Unless it is said below, a deep level stays put while those edges move, so its depth changes by that edge's shift.", "The defect's levels aren't settled, since at a charge of +5 the whole cell rearranged. Started from the same rearrangement, the perfect supercell gains nothing that matters in PBEsol, so the rearrangement is the defect's own, and reaches too far for this cell.", "The study goes on without counting those runs of the defect, so none of the numbers below is settled. As the Fermi level rises through the gap, the defect's charge goes from +4 to +3, then +2, then +1, then 0. (+4/+3) lies 0.05 eV above the valence-band top and 3.01 eV below the conduction-band bottom. (+3/+2) lies 0.66 eV above the valence-band top and 2.40 eV below the conduction-band bottom. (+2/+1) lies 1.71 eV above the valence-band top and 1.34 eV below the conduction-band bottom. (+1/0) lies 1.88 eV above the valence-band top and 1.18 eV below the conduction-band bottom.", "At a charge of +3, with two unpaired electrons and 93% of the atoms' spin on one Cr, it has 3 O at 1.73 Å, where Ag had 2 O at 2.08 Å, and lies 0.9 Å off the site, and one O atom has moved 1.1 Å towards the defect's site. At a charge of +2, with three unpaired electrons and 90% of the atoms' spin on one Cr, it has 3 O at 1.80 Å, where Ag had 2 O at 2.08 Å, and lies 0.9 Å off the site, and one O atom has moved 1.0 Å towards the defect's site. At a charge of +4, with one unpaired electron and 71% of the atoms' spin on one Cr, it has 3 O at 1.68 to 1.73 Å, where Ag had 2 O at 2.08 Å, and lies 1.0 Å off the site, and one O atom has moved 1.2 Å towards the defect's site. At a charge of +1, with four unpaired electrons and 75% of the atoms' spin on one Cr, it has 3 O at 1.76 to 1.82 Å, where Ag had 2 O at 2.08 Å, and lies 0.6 Å off the site, and one O atom has moved 1.3 Å towards the defect's site. At a charge of 0, with three unpaired electrons and 89% of the atoms' spin on one Cr, it has 3 O at 1.72 to 1.83 Å, where Ag had 2 O at 2.08 Å, and lies 0.3 Å off the site, and one O atom has moved 1.6 Å towards the defect's site.", "Formation energy, not settled: 6.25 eV with the Fermi level in mid-gap (2.48 eV at the valence-band top and 6.78 eV at the conduction-band bottom), with chemical potentials, counted from the elements at 0 K, of −7.63 eV for Cr and 0.00 eV for Ag, in equilibrium with elemental Ag, solid BaAgO₂ from the Materials Project, solid Ba₂AgO₃ (structure by analogy) and solid BaCrO₄ from the Materials Project. By these energies the crystal can't form from O₂ at 1000 K and 1 bar (−1.10 eV for O), so, of the growths that its competing phases allow, the one that needs the least of that gas is taken, whether or not it is the best. These energies put the crystal 17 meV per atom above its competing phases of other formulas, which is within the functional's error, so it is taken as level with them, which narrows the chemical potentials' range or fixes them.", "At a charge of +1 the defect can capture a hole from the valence-band top, which frees 1.71 eV. Its luminescence isn't settled, since its levels aren't, so these numbers are only for information. The atoms then move, by 4.0 amu^½ Å in mass-weighted distance, and give 0.37 eV to phonons, so the emission peaks at 1.34 eV. Of that relaxation, 0.12 eV is the correction for the cell's size, mostly for the ions' polarisation beyond it. The motion and its forces are only those within the cell. By the forces that set off that motion, the phonons' mean energy is 27 meV, and so the Huang–Rhys factor is 14. That makes the band 0.24 eV wide at half its height in the cold, and 0.34 eV at 300 K. The two states' parabolas cross 1.2 eV up, which is the classical barrier to capture without light. Any error in HSE06's gap passes into these energies.", "At a charge of +5 at least one starting structure didn't settle, or rearranged the whole cell, and is left out. Where Cr has a partly filled d or f shell, its levels are less sure, since r²SCAN misplaces such a shell. At a charge of +5 a state with two unpaired electrons lay lowest in PBEsol, but had some of its charge in a band. So the one that was kept, with no unpaired electrons, may be an excited state, and that charge more stable than it seems. That near the valence-band top, and at so high a charge, (+4/+3) may not lie in the gap at all, given the error of the correction for the cell's size.", "These further numbers aren't settled. Another state at a charge of +5 isn't counted, since the whole cell rearranged. If it is counted, then by r²SCAN's own states, at +5, +4, +3, +2, +1, 0 and −1, the uncounted state at a charge of +5 misses being stable by 0.16 eV."]}, "run_times": {"this_property": ["Our DFT code, r²SCAN single point (10 atoms, 75 k-points): 5 s on 4 vCPUs (Intel Xeon Platinum 8488C).", "Our DFT code, HSE06 single point (10 atoms, 75 k-points): 20 s on 16 vCPUs (AMD EPYC).", "Our DFT code, r²SCAN single point with band energies (10 atoms, 5×5×5 k-mesh, bands at 4 k-points): 8 s on 4 vCPUs (AMD EPYC).", "Our DFT code, r²SCAN DFPT Γ-point phonons, permittivity and Born charges with their ground state (10 atoms, 75 k-points, further k-points of its own for the field's response): 18 s on 16 vCPUs (AMD EPYC).", "pydefect, finite-size charge corrections, 44 runs: 2 to 3 s each on 4 vCPUs, summing to 1.8 min.", "Its runs, timed or not, include those on the perfect crystal, and any on an element, but not those behind its hull of competing phases."]}}